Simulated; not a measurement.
{"formula": "Sr3Pt8Ga", "space_group": "R3m", "property": "optical response and colour of a metal", "method": {"name": "r²SCAN", "program": "dft", "known_error": "In our tests on 21 metals, its reflectance near 633 nm missed the measured one by 4 percentage points in the median, but by 19 to 28 in copper, TiN and AuAl₂, and in an earlier test by 38 in VN."}, "notes": ["The spectrum is that of independent particles, without local fields or spin–orbit coupling. The free electrons' damping isn't calculated, but taken as 0.1 eV. The transitions between bands are smeared by 0.1 eV, and their lifetimes, which would smooth peaks and dips, are left out.", "A reflectance is a flat surface's at normal incidence, and the colour is that of its mirror reflection in daylight. They and ε are means over polarisations. The film is free-standing and has that mean ε, and the sunlight is AM1.5G. The sphere is far smaller than the wavelength, and a value for a range is a mean over photon energy.", "The lowest plasmon is taken as the first energy at which ε₁ rises through zero with an ε₂ under 2, or under 5 if that zero is sharp."], "values": {"unscreened_plasma_energy_of_free_electrons_eV": 3.62, "least_unscreened_plasma_energy_over_polarisations_eV": 3.37, "polarisation_of_plasmon_and_onset": "none, as they are those of the mean ε", "lowest_plasmon_eV": null, "interband_onset_eV": null, "reflectance_percent": {"450 nm": 52, "550 nm": 56, "633 nm": 55, "650 nm": 55}, "permittivity_at_633_nm": {"ε1": 0.78, "ε2": 23}, "interband_ε2": {"0.5 eV": 58, "0.75 eV": 33, "1 eV": 25, "1.25 eV": 28, "1.5 eV": 24, "2 eV": 22, "3 eV": 14, "5 eV": 6.3}, "colour_CIELAB": {"L*": 79, "a*": -1, "b*": 3, "C*": 3}, "sunlight_absorbed_by_an_opaque_piece_percent": 43, "daylight_through_a_10_nm_film_percent": 22, "width_of_hyperbolic_range_eV": 0.0, "absorption_of_a_small_sphere_in_water_um2_per_um3": {"400 to 700 nm": 15, "700 to 1350 nm": 5.4}, "mean_interband_ε2_from_800_to_2500_nm": 31}, "structure": {"cell": {"a": 5.503, "c": 26.682}, "sites": [["Sr", "3a", 0, 0, 0], ["Sr", "3a", 0, 0, 0.1298], ["Sr", "3a", 0, 0, 0.5154], ["Pt", "3a", 0, 0, 0.3152], ["Pt", "3a", 0, 0, 0.8169], ["Pt", "9b", 0.1664, 0.8336, 0.9006], ["Pt", "9b", 0.1664, 0.8336, 0.3995], ["Ga", "3a", 0, 0, 0.6533]], "relaxed_in": "r²SCAN", "starting_structure": "a calculated one from the Alexandria database"}, "ground_state": {"method": "r²SCAN", "program": "dft", "energy_above_hull_meV_per_atom": 70, "magnetic_order": "none"}, "notes_on_the_results": {"notes": ["The free electrons' plasma energy is 3.62 eV (3.7 across c and 3.4 along c). The mean ε₁ first rises through zero at 1.00 eV, but with an ε₂ of 27 that is too damped to count as a plasmon. The mean ε has no plasmon up to 24 eV.", "The mean ε₂ of the transitions between bands is already over 1 at 0.3 eV, the lowest energy that is looked at, so no onset is given.", "The absorption of a small sphere of it in water has no strong, clear peak between 0.5 and 5 eV, but rises to 72 μm² per μm³ by 5 eV. The sphere's plasmon needs ε₁ near −3.5 and a small ε₂.", "From 2.03 eV to 2.19 eV, ε₁ is negative for one polarisation and positive for another, and that is the widest of several such stretches. But to count as hyperbolic it has to be larger in size than ε₂ in both, and no such range is 0.05 eV wide. Within that stretch it comes nearest at 2.12 eV, where ε is −0.65 + 22i across c and 0.57 + 21i along c."]}, "run_times": {"this_property": ["r²SCAN single point with independent-particle optics (12 atoms, 256 k-points, 218 bands, k·p interpolation between the k-points): 4.1 min on 4 vCPUs (Intel Xeon)."]}}